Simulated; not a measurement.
{"formula": "ScMnGe", "space_group": "Pnma", "property": "orbital make-up of the electronic states", "method": {"name": "r²SCAN, with Löwdin's projections of the states", "program": "our DFT code", "known_error": "In our tests on 61 crystals, our DFT code and VASP agreed within 0.05 eV on a centre and 1 point on a share nine times in ten, but another choice of orbitals often changes a share by 10 to 60% of itself, and typically moves a centre by 0.1 eV, or by 0.3 for an early metal's d and 0.7 for a metal's p."}, "notes": ["Our DFT code projects the states on free atoms' orbitals, made orthogonal by Löwdin's method, and our own script averages over energy, so counts and shares are approximate.", "A shell's centre is the mean energy of the middle 80% of its filled states, over all its element's atoms, and its marks are the means around their 10% and 90% points. Its count includes its share of the bonds, so a formally empty shell has one too.", "Energies are from the Fermi level, and states are counted down to −12 eV, or −17 for Sc 3d, Ge 4s and Ge 4p. A shell may have gaps between its marks, so its centre is a mean and needn't be a level. Weight in a distant band can pull a mark far out, and the centre too.", "Densities of states are of both spins, and are converged to about 5%, except beside narrow peaks and in dips. Those at the Fermi level are averaged over about 0.1 eV, so beside a steep edge they take in its tail.", "The rest of the states lies in shells that aren't named, such as most elements' outer s, or in no orbital, as between the atoms. Most metals' empty p shells aren't projected on, so their neighbours' counts and shares take in part of that weight.", "The d shell of Sc is wide enough to take in part of the neighbours' states, so its weight in the filled states and at the Fermi level can be too high.", "The remaining notes are on the crystal's structure and ground state.", "r²SCAN can give a metal moments that are too large, or that the real one lacks, and can choose the wrong order.", "r²SCAN's large moments on Mn made several metals' volumes over 5% too large in our tests."], "caution": "The crystal's structure or ground state is in some doubt; see the notes after the results.", "values": {"filled_shells": {"Sc 3d": {"electrons_per_atom": 1.9, "centre_eV": -1.92, "lower_mark_eV": -6.0, "upper_mark_eV": -0.2}, "Mn 3d": {"electrons_per_atom": 5.6, "centre_eV": -3.03, "lower_mark_eV": -4.3, "upper_mark_eV": -1.1}, "Ge 4s": {"electrons_per_atom": 1.4, "centre_eV": -9.21, "lower_mark_eV": -10.0, "upper_mark_eV": -6.2}, "Ge 4p": {"electrons_per_atom": 3.6, "centre_eV": -2.97, "lower_mark_eV": -5.0, "upper_mark_eV": -1.2}}, "states_at_the_fermi_level_per_eV_per_atom": 0.64, "mean_states_per_eV_per_atom_in_ranges_from_the_fermi_level": {"−1.5 to 0 eV": 0.56, "−0.3 to 0 eV": 0.57, "0 to 0.3 eV": 0.7, "0 to 1.5 eV": 0.74}, "shares_at_the_fermi_level_percent": {"Sc 3d": 46, "Mn 3d": 36, "Ge 4p": 7, "the rest": 11}, "states_at_the_fermi_level_per_eV_per_atom_of_its_element": {"Sc 3d": 0.87, "Mn 3d": 0.7, "Ge 4s": 0.008, "Ge 4p": 0.14}}, "structure": {"cell": {"a": 6.731, "b": 3.939, "c": 7.877}, "sites": [["Sc", "4c", 0.0336, 0.25, 0.1785], ["Mn", "4c", 0.1364, 0.25, 0.5593], ["Ge", "4c", 0.2584, 0.25, 0.872]], "relaxed_in": "r²SCAN", "starting_structure": "a calculated one from the Open Quantum Materials Database"}, "ground_state": {"method": "r²SCAN", "program": "our DFT code", "energy_above_hull_meV_per_atom": 0, "magnetic_order": "antiferromagnetic"}, "notes_on_the_results": {"notes": ["Within 1.5 eV of the Fermi level the density of states, per eV and atom and averaged over about 0.1 eV, is highest (0.94) at +1.20 eV. Within 1.5 eV of the Fermi level it is lowest (0.39) at −0.45 eV.", "The remaining notes are on the crystal's structure and ground state.", "In its magnetic order, a distortion strains the crystal by up to 0.8% and shifts atoms by up to 0.03 Å, which is averaged out in the structure that is given."]}, "run_times": {"this_property": ["Our DFT code, r²SCAN single point with density of states (24 atoms, 135 k-points, 765-point k-mesh for the density of states, spin-polarised): 11 min on 16 vCPUs (Intel Xeon)."]}}